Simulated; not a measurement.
{"series": "the step the O vacancy + H₂ → 2 H on its cations, at the O vacancy of amorphous InGaZnO₄ in a stack of amorphous Al₂O₃ on amorphous InGaZnO₄, by its depth at interface 2, amorphous InGaZnO₄ over amorphous Al₂O₃", "what_changes": "its depth, and with it the local bonds and strain, which differ from site to site", "about": "These values are gathered from the members' own records, and the series may have further members that aren't given here. A pair of members is compared in the methods that have both. The methods disagree on it if two put it in opposite orders, each by more than any stated margin, and it's otherwise too close to tell if one is within that margin. Signs are counted likewise. A percentage is null where the mean size is within the margin. Agreement between methods doesn't show that they're right.", "quantities": [{"quantity": "the barrier from the start, in eV", "methods_and_checks": ["Plane-wave PAW DFT, with waves that fade out about a cutoff of 510 eV and end at 561, the one k-point (¼, ¼, ¼) and 0.01 eV of Gaussian smearing. A learned potential proposed each route, and r²SCAN and HSE06 each relaxed its ends and its elastic band, unless a member's note says otherwise. The other hybrids are single points on HSE06's path, and the other functionals on r²SCAN's. Each member has its own lowest route, so the partner atoms can differ, as well as what the series changes. A route has a start and an end. Each is this route's own local minimum, with the reactants or the products side by side, and their lowest form can lie well under it. A site alone was relaxed once from the clean stack's structure, with no search for lower forms. Against 10 measured activation energies of H₂'s reaction with dangling bonds and of the H's loss, with zero-point terms, HSE06 was 0.35 eV off on average (16% of their size). That missed our marks, but beat predicting no change between like cases. The others' mean misses were: HISS 0.36 eV (17%), r²SCAN 0.39 eV (18%). At the Si and Ge of a channel, its barriers counted from H₂ in the gas were on average 0.33 eV too low (21%), and its energies to free an H atom 0.48 eV too high (18%). Some of the measured barriers count from H₂ dissolved in the oxide, which could move that first error by 0.1 eV (6%) either way. Those are all in Si, SiGe, SiC or SiO₂, and no other material's, passivant's or step's energy was checked."], "members": [{"member": "at a depth of 0.7 Å (O135, which was bonded to one Al, one Ga and one In)", "note": "In HSE06 the program warned that an end may lie above its minimum, which would make the barrier from it too low. In HSE06 an atom over 5 Å away moves by over 0.4 Å between the ends, so the energies may include a change in the stack itself. In r²SCAN another route's end, with the products placed otherwise, lies 0.17 eV under this one's, so the barrier from there is that much higher. The two paths differ in whether In22–O65, In39–O72 and In32–O80 change, so some of the functionals' spread may come from that.", "HSE06": 0.65, "HISS": 0.73, "r²SCAN": 0.55, "r²SCAN+rVV10": 0.54, "RPBE": 0.58}, {"member": "at a depth of 1.6 Å (O109, which was bonded to two In and two Zn)", "note": "The two paths differ in whether In22–O65 and In35–O65 change, so some of the functionals' spread may come from that.", "HSE06": 1.34, "HISS": 1.43, "r²SCAN": 1.19, "r²SCAN+rVV10": 1.19, "RPBE": 1.25}, {"member": "at a depth of 2.5 Å (O76, which was bonded to two In, one Ga and one Zn)", "note": "In HSE06 the path passes a well of at least 0.52 eV, so it is more than one step, and only one of its tops was climbed. In r²SCAN the path passes a well of at least 0.49 eV, so it is more than one step, and only one of its tops was climbed. The two paths differ in whether In22–O65, Ga9–O92 and Zn46–O136 change, so some of the functionals' spread may come from that.", "HSE06": 0.87, "HISS": 1.09, "r²SCAN": 0.81, "r²SCAN+rVV10": 0.8, "RPBE": 0.8}], "agreement": {"margin": 0.05, "all methods": {"on_each_member's_sign": {"agree": 3, "disagree": 0}, "on_each_pair's_order": {"agree": 3, "disagree": 0}}, "HISS against HSE06": {"on_each_member's_sign": {"agree": 3, "disagree": 0}, "on_each_pair's_order": {"agree": 3, "disagree": 0}, "mean_difference": 0.13, "mean_absolute_difference_as_percent_of_the_mean_size": 13.6, "mean_absolute_difference_in_changes_between_members_as_percent_of_their_mean_size": 20.3}, "r²SCAN against HSE06": {"on_each_member's_sign": {"agree": 3, "disagree": 0}, "on_each_pair's_order": {"agree": 3, "disagree": 0}, "mean_difference": -0.103, "mean_absolute_difference_as_percent_of_the_mean_size": 10.8, "mean_absolute_difference_in_changes_between_members_as_percent_of_their_mean_size": 13.0}, "r²SCAN+rVV10 against HSE06": {"on_each_member's_sign": {"agree": 3, "disagree": 0}, "on_each_pair's_order": {"agree": 3, "disagree": 0}, "mean_difference": -0.11, "mean_absolute_difference_as_percent_of_the_mean_size": 11.5, "mean_absolute_difference_in_changes_between_members_as_percent_of_their_mean_size": 11.6}, "RPBE against HSE06": {"on_each_member's_sign": {"agree": 3, "disagree": 0}, "on_each_pair's_order": {"agree": 3, "disagree": 0}, "mean_difference": -0.0767, "mean_absolute_difference_as_percent_of_the_mean_size": 8.0, "mean_absolute_difference_in_changes_between_members_as_percent_of_their_mean_size": 2.9}}}, {"quantity": "the reverse barrier, in eV", "methods_and_checks": ["Plane-wave PAW DFT, with waves that fade out about a cutoff of 510 eV and end at 561, the one k-point (¼, ¼, ¼) and 0.01 eV of Gaussian smearing. A learned potential proposed each route, and r²SCAN and HSE06 each relaxed its ends and its elastic band, unless a member's note says otherwise. The other hybrids are single points on HSE06's path, and the other functionals on r²SCAN's. Each member has its own lowest route, so the partner atoms can differ, as well as what the series changes. A route has a start and an end. Each is this route's own local minimum, with the reactants or the products side by side, and their lowest form can lie well under it. A site alone was relaxed once from the clean stack's structure, with no search for lower forms. Against 10 measured activation energies of H₂'s reaction with dangling bonds and of the H's loss, with zero-point terms, HSE06 was 0.35 eV off on average (16% of their size). That missed our marks, but beat predicting no change between like cases. The others' mean misses were: HISS 0.36 eV (17%), r²SCAN 0.39 eV (18%). At the Si and Ge of a channel, its barriers counted from H₂ in the gas were on average 0.33 eV too low (21%), and its energies to free an H atom 0.48 eV too high (18%). Some of the measured barriers count from H₂ dissolved in the oxide, which could move that first error by 0.1 eV (6%) either way. Those are all in Si, SiGe, SiC or SiO₂, and no other material's, passivant's or step's energy was checked."], "members": [{"member": "at a depth of 0.7 Å (O135, which was bonded to one Al, one Ga and one In)", "note": "In HSE06 the program warned that an end may lie above its minimum, which would make the barrier from it too low. In HSE06 an atom over 5 Å away moves by over 0.4 Å between the ends, so the energies may include a change in the stack itself. In r²SCAN another route's end, with the products placed otherwise, lies 0.17 eV under this one's, so the barrier from there is that much higher. The two paths differ in whether In22–O65, In39–O72 and In32–O80 change, so some of the functionals' spread may come from that.", "HSE06": 1.52, "HISS": 1.81, "r²SCAN": 1.44, "r²SCAN+rVV10": 1.41, "RPBE": 1.04}, {"member": "at a depth of 1.6 Å (O109, which was bonded to two In and two Zn)", "note": "The two paths differ in whether In22–O65 and In35–O65 change, so some of the functionals' spread may come from that.", "HSE06": 0.98, "HISS": 1.09, "r²SCAN": 0.94, "r²SCAN+rVV10": 0.94, "RPBE": 0.92}, {"member": "at a depth of 2.5 Å (O76, which was bonded to two In, one Ga and one Zn)", "note": "In HSE06 the path passes a well of at least 0.52 eV, so it is more than one step, and only one of its tops was climbed. In r²SCAN the path passes a well of at least 0.49 eV, so it is more than one step, and only one of its tops was climbed. The two paths differ in whether In22–O65, Ga9–O92 and Zn46–O136 change, so some of the functionals' spread may come from that.", "HSE06": 0.88, "HISS": 1.29, "r²SCAN": 0.78, "r²SCAN+rVV10": 0.75, "RPBE": 0.4}, {"member": "at a depth of 6.6 Å (O95, which was bonded to two Ga, one In and one Zn)", "note": "The two paths differ in whether In37–O68 and Zn60–O81 change, so some of the functionals' spread may come from that.", "HSE06": 1.1, "HISS": 1.55, "r²SCAN": 0.79, "r²SCAN+rVV10": 0.75, "RPBE": 0.54}], "agreement": {"margin": 0.05, "all methods": {"on_each_member's_sign": {"agree": 4, "disagree": 0}, "on_each_pair's_order": {"agree": 3, "disagree": 2, "too_close_to_tell": 1}}, "HISS against HSE06": {"on_each_member's_sign": {"agree": 4, "disagree": 0}, "on_each_pair's_order": {"agree": 5, "disagree": 1}, "mean_difference": 0.315, "mean_absolute_difference_as_percent_of_the_mean_size": 28.1, "mean_absolute_difference_in_changes_between_members_as_percent_of_their_mean_size": 55.9}, "r²SCAN against HSE06": {"on_each_member's_sign": {"agree": 4, "disagree": 0}, "on_each_pair's_order": {"agree": 4, "disagree": 1, "too_close_to_tell": 1}, "mean_difference": -0.133, "mean_absolute_difference_as_percent_of_the_mean_size": 11.8, "mean_absolute_difference_in_changes_between_members_as_percent_of_their_mean_size": 40.7}, "r²SCAN+rVV10 against HSE06": {"on_each_member's_sign": {"agree": 4, "disagree": 0}, "on_each_pair's_order": {"agree": 4, "disagree": 1, "too_close_to_tell": 1}, "mean_difference": -0.158, "mean_absolute_difference_as_percent_of_the_mean_size": 14.1, "mean_absolute_difference_in_changes_between_members_as_percent_of_their_mean_size": 46.6}, "RPBE against HSE06": {"on_each_member's_sign": {"agree": 4, "disagree": 0}, "on_each_pair's_order": {"agree": 5, "disagree": 1}, "mean_difference": -0.395, "mean_absolute_difference_as_percent_of_the_mean_size": 35.3, "mean_absolute_difference_in_changes_between_members_as_percent_of_their_mean_size": 73.5}}}, {"quantity": "the reaction energy, in eV", "methods_and_checks": ["Plane-wave PAW DFT, with waves that fade out about a cutoff of 510 eV and end at 561, the one k-point (¼, ¼, ¼) and 0.01 eV of Gaussian smearing. A learned potential proposed each route, and r²SCAN and HSE06 each relaxed its ends and its elastic band, unless a member's note says otherwise. The other hybrids are single points on HSE06's path, and the other functionals on r²SCAN's. Each member has its own lowest route, so the partner atoms can differ, as well as what the series changes. A route has a start and an end. Each is this route's own local minimum, with the reactants or the products side by side, and their lowest form can lie well under it. A site alone was relaxed once from the clean stack's structure, with no search for lower forms. Against 10 measured activation energies of H₂'s reaction with dangling bonds and of the H's loss, with zero-point terms, HSE06 was 0.35 eV off on average (16% of their size). That missed our marks, but beat predicting no change between like cases. The others' mean misses were: HISS 0.36 eV (17%), r²SCAN 0.39 eV (18%). At the Si and Ge of a channel, its barriers counted from H₂ in the gas were on average 0.33 eV too low (21%), and its energies to free an H atom 0.48 eV too high (18%). Some of the measured barriers count from H₂ dissolved in the oxide, which could move that first error by 0.1 eV (6%) either way. Those are all in Si, SiGe, SiC or SiO₂, and no other material's, passivant's or step's energy was checked."], "members": [{"member": "at a depth of 0.7 Å (O135, which was bonded to one Al, one Ga and one In)", "note": "In HSE06 the program warned that an end may lie above its minimum, which would make the barrier from it too low. In HSE06 an atom over 5 Å away moves by over 0.4 Å between the ends, so the energies may include a change in the stack itself. In r²SCAN another route's end, with the products placed otherwise, lies 0.17 eV under this one's, so the barrier from there is that much higher. The two paths differ in whether In22–O65, In39–O72 and In32–O80 change, so some of the functionals' spread may come from that.", "HSE06": -0.87, "HISS": -1.09, "r²SCAN": -0.89, "r²SCAN+rVV10": -0.87, "RPBE": -0.47}, {"member": "at a depth of 1.6 Å (O109, which was bonded to two In and two Zn)", "note": "The two paths differ in whether In22–O65 and In35–O65 change, so some of the functionals' spread may come from that.", "HSE06": 0.35, "HISS": 0.34, "r²SCAN": 0.25, "r²SCAN+rVV10": 0.25, "RPBE": 0.33}, {"member": "at a depth of 2.5 Å (O76, which was bonded to two In, one Ga and one Zn)", "note": "In HSE06 the path passes a well of at least 0.52 eV, so it is more than one step, and only one of its tops was climbed. In r²SCAN the path passes a well of at least 0.49 eV, so it is more than one step, and only one of its tops was climbed. The two paths differ in whether In22–O65, Ga9–O92 and Zn46–O136 change, so some of the functionals' spread may come from that.", "HSE06": -0.02, "HISS": -0.2, "r²SCAN": 0.03, "r²SCAN+rVV10": 0.05, "RPBE": 0.4}], "agreement": {"margin": 0.05, "all methods": {"on_each_member's_sign": {"agree": 2, "disagree": 1}, "on_each_pair's_order": {"agree": 2, "disagree": 1}}, "HISS against HSE06": {"on_each_member's_sign": {"agree": 2, "disagree": 0, "too_close_to_tell": 1}, "on_each_pair's_order": {"agree": 3, "disagree": 0}, "mean_difference": -0.137, "mean_absolute_difference_as_percent_of_the_mean_size": 33.1, "mean_absolute_difference_in_changes_between_members_as_percent_of_their_mean_size": 17.2}, "r²SCAN against HSE06": {"on_each_member's_sign": {"agree": 2, "disagree": 0, "too_close_to_tell": 1}, "on_each_pair's_order": {"agree": 3, "disagree": 0}, "mean_difference": -0.0233, "mean_absolute_difference_as_percent_of_the_mean_size": 13.7, "mean_absolute_difference_in_changes_between_members_as_percent_of_their_mean_size": 12.3}, "r²SCAN+rVV10 against HSE06": {"on_each_member's_sign": {"agree": 2, "disagree": 0, "too_close_to_tell": 1}, "on_each_pair's_order": {"agree": 3, "disagree": 0}, "mean_difference": -0.01, "mean_absolute_difference_as_percent_of_the_mean_size": 13.7, "mean_absolute_difference_in_changes_between_members_as_percent_of_their_mean_size": 13.9}, "RPBE against HSE06": {"on_each_member's_sign": {"agree": 2, "disagree": 0, "too_close_to_tell": 1}, "on_each_pair's_order": {"agree": 2, "disagree": 1}, "mean_difference": 0.267, "mean_absolute_difference_as_percent_of_the_mean_size": 67.7, "mean_absolute_difference_in_changes_between_members_as_percent_of_their_mean_size": 36.1}}}]}